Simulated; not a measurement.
{"formula": "La2ZnFeO6", "space_group": "R-3", "property": "lattice thermal conductivity", "of": {"temperature_K": 600}, "method": {"name": "the phonons' Boltzmann equation with three-phonon, four-phonon and isotope scattering but none by electrons or spins, and wave-like tunnelling between branches, on forces from r²SCAN+U", "program": "The DFT code, phono3py 4.13 and FourPhonon 1.3, with our own scripts for the force constants", "known_error": "In our tests near 300 K, some in PBEsol, crystals that were too anharmonic for this method or had imaginary modes came out at 0.3 to 4 times the measured value."}, "notes": ["The crystal is taken as perfectly ordered, and any mixing of its elements on one kind of site, as in a solid solution, would usually lower the conductivity, and greatly if their masses differ widely.", "The forces are those of the ferromagnetic state that was calculated, at 0 K. Heat that the spins carry is left out, and so is their scattering of phonons. That scattering would lower the lattice's part, above all where the spins are disordered. In r²SCAN+U the crystal has no gap, or one of under 0.1 eV. Heat that electrons carry, which is most of a good metal's, is left out, and so is their scattering of phonons. In our test, InAs, InSb and black phosphorus, whose calculated gaps are under 0.1 eV, came within 13% of their measured conductivities. Cu, TiC and θ-TaN came within 15% of the lattice's part in published calculations that have that scattering, but W was 4 times as high. Al was about 2 to 3.5 times as high as published even without it. TiN, HfN, TaC and NbC, which were checked for their high values, were 4 to 9 times as high as published lattice parts.", "The supercells' electrons are smeared by 0.2 eV, which weakens any anomaly that comes from the Fermi surface.", "Wavevectors q are in the reciprocal axes of the conventional cell.", "The remaining notes are on the crystal's structure and ground state.", "r²SCAN+U can choose the wrong magnetic order, or give one to a crystal that really has none."], "caution": "Some of these results are doubtful; see the notes after them.", "structure": {"cell": {"a": 5.579, "c": 13.341}, "sites": [["La", "6c", 0, 0, 0.2502], ["Zn", "3a", 0, 0, 0], ["Fe", "3b", 0, 0, 0.5], ["O", "18f", 0.0097, 0.4394, 0.2489]], "relaxed_in": "r²SCAN+U (U = 2.5 eV on Fe)", "starting_structure": "a calculated one from the Materials Project"}, "values": {"conductivity_W_per_m_K": null}, "ground_state": {"method": "r²SCAN+U", "program": "dft", "energy_above_hull_meV_per_atom": 24, "magnetic_order": "ferromagnetic"}, "notes_on_the_results": {"notes": ["The conductivity isn't settled, since at 600 K the calculated widths of its phonons are on average 17.2% of their frequencies, counting none as over 100%, and we trust this perturbation theory only up to 8%. Without four-phonon scattering, whose calculated rates are unsure once they are so high, the mean width would be 10.4%. The fitted force constants give no imaginary phonon.", "The solution itself came to 1.46 W/(m K), as a mean over directions. That and the figures below may be far off, and count as no values. In our tests, crystals that were too anharmonic mostly came out at 0.4 to 0.9 times their measured conductivities, but CuI at 4 times. The force constants were fitted to the forces in 142 randomly displaced supercells, without the long-range forces of Born charges, which need a gap.", "By direction, the solution came to 1.45 W/(m K) in the plane of a and b, and 1.48 along c.", "The heat capacity is 3.29 MJ/(m³ K). In displacements as large as classical thermal motion's, the cubic forces are 24% of the harmonic ones. The strongest bonds set that figure, which says little of a loosely held atom. Over all the modes, most of which carry little heat, the phonons' widths are on average 17.2% of their frequencies, and would be 10.4% without four-phonon scattering. Four-phonon collisions make 27% of the scattering of those that carry the heat.", "Half of the heat is carried by phonons below 269 cm⁻¹, and nine tenths below 486, in a spectrum that reaches 625. Half is carried by free paths of over 0.38 nm, in modes that hold 13% of the heat capacity. Half is carried by phonons that are faster than 2.4 km/s, and half by those that live longer than 0.16 ps. These medians follow whichever modes still carry the heat, so more scattering can raise them.", "By frequency, in steps of 100 cm⁻¹ from zero, the shares of the heat are 28, 14, 11, 20, 18 and 7%. By branch, counted from the lowest at each wavevector, the first 6 carry 9, 12, 2, 3, 4 and 2%, and the other 24 together 68%.", "These are the 8 modes with the largest shares of the heat on this mesh of 1,215 wavevectors, each with its number of equivalent wavevectors, its frequency, speed and lifetime, and their joint share: branch 1 at q = (1/9, 0, 1/5), ×6, 27 cm⁻¹, 3.0 km/s, 1.9 ps, 0.9%; branch 2 at q = (1/9, 0, 1/5), ×6, 29 cm⁻¹, 3.2 km/s, 1.6 ps, 0.9%; branch 2 at q = (0, 1/9, 1/5), ×6, 29 cm⁻¹, 3.2 km/s, 1.4 ps, 0.7%; branch 2 at q = (1/9, 0, 0), ×6, 22 cm⁻¹, 2.9 km/s, 1.1 ps, 0.6%; branch 2 at q = (1/9, 0, 2/5), ×6, 42 cm⁻¹, 3.1 km/s, 1.4 ps, 0.5%; branch 4 at q = (1/9, 0, 0), ×6, 45 cm⁻¹, 5.4 km/s, 0.27 ps, 0.5%; branch 1 at q = (1/9, 0, 0), ×6, 21 cm⁻¹, 3.2 km/s, 0.67 ps, 0.5%; branch 4 at q = (0, 1/9, 1/5), ×6, 53 cm⁻¹, 5.4 km/s, 0.30 ps, 0.5%. The modes nearest Γ also stand for the longer waves that the mesh misses, so their shares, and those of the lowest frequencies, depend on the mesh. The four-phonon rates are sampled at random, so the lifetime and share of a mode that is scattered mostly that way can be far off.", "It would be 20% higher without four-phonon scattering, the same with one isotope of each element, and 1% lower by relaxation times, which treat every collision as resisting the flow. Tunnelling between modes gives 64% of it, or 0.93 W/(m K), which is left out of the shares of the heat above. In grains of 100 nm, whose walls scatter every phonon, it is 1.46 W/(m K), or 100% as much. That includes 0.93 W/(m K) of tunnelling, which was calculated again with the walls' scattering added to the modes' widths. Of the heat in those grains, tunnelling aside, half is carried below 271 cm⁻¹ and nine tenths below 486, and the lowest three branches carry 23%. Tunnelling isn't calculated again for the mean values without four-phonon scattering and with one isotope of each element, but is held at 0.93 W/(m K).", "By the fitted force constants, the lowest optical mode at Γ is 26 cm⁻¹, with 83% of its kinetic energy on O and 17% on La; and the lowest mode of the waves that double the cell, at q = (0, 1/2, 1), is 50 cm⁻¹, with 61% of its kinetic energy on La and 39% on O. Under 40 cm⁻¹ the fit can be off by tens of cm⁻¹, and can hide a weak instability. A mode can be low because its atoms are heavy, so these shares needn't show which atom is held most loosely.", "At 600 K its phonons are strongly damped. Heat then also shifts their frequencies, which is left out, and can change the value by a third or more.", "A separate calculation of its harmonic spectrum, by frozen waves, found no imaginary mode at its own wavevectors.", "The remaining notes are on the crystal's structure and ground state.", "The Fe ions lie on a symmetry axis and, by a rough count from the net moment, may have their d level partly filled, and no run started from a Jahn–Teller distortion that alternates from ion to ion. So r²SCAN+U could have missed a gap that needs such a distortion, or an order of the orbitals or charges.", "The crystal comes out as a metal with its U, which suits insulators: a U favours moments, and an order of charges or orbitals that would open a gap can be missed."]}, "run_times": {"this_property": ["Drawing of randomly displaced supercells: 2 s on 4 vCPUs (AMD EPYC).", "r²SCAN+U single point, 146 runs (spin-polarised): from 31 s (30 atoms, 50 k-points) to 2.3 min (50 atoms, 98 k-points) on 16 vCPUs, summing to 2.4 h.", "phono3py and FourPhonon, phonon Boltzmann transport with three-phonon scattering and randomly sampled four-phonon processes, after a fit of force constants to given forces (10 atoms, 1,215 three-phonon q-points): 5.7 min on 16 vCPUs (AMD EPYC).", "Together these used 40 vCPU-hours."]}}